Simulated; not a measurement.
{"formula": "VRuRh4", "space_group": "Cmmm", "property": "plasma frequency and Fermi velocity", "method": {"name": "r²SCAN", "program": "The DFT code and BoltzTraP2 26.3.1", "known_error": "In our tests on 28 metals, its plasma frequencies missed the measured ones by 13% in the median and were mostly too high, most of all in the magnets Fe and FeSn, at 1.7 and 2.6 times the measured."}, "notes": ["BoltzTraP2 interpolated the bands from 2621 irreducible k-points. The sums over the Fermi surface are at 300 K, without spin–orbit coupling. The plasma frequency is Drude's, unscreened. All electrons are taken to have one mean free path λ, which isn't calculated. Correlations that make electrons heavier are left out."], "structure": {"cell": {"a": 3.776, "b": 11.371, "c": 3.782}, "sites": [["V", "2a", 0, 0, 0], ["Ru", "2c", 0.5, 0, 0.5], ["Rh", "4i", 0, 0.3384, 0], ["Rh", "4j", 0, 0.1625, 0.5]], "relaxed_in": "r²SCAN", "starting_structure": "a calculated one from the Alexandria database"}, "values": {"plasma_frequency_eV": 5.81, "rms_fermi_velocity_1e5_m_per_s": 4.42, "resistivity_times_mean_free_path_1e-16_ohm_m2": 7.29, "lowest_plasma_frequency_eV": 5.2, "highest_plasma_frequency_eV": 6.14, "resistivity_times_mean_free_path_along_best_axis_1e-16_ohm_m2": 6.63, "resistivity_times_mean_free_path_along_worst_axis_1e-16_ohm_m2": 8.76}, "ground_state": {"method": "r²SCAN", "program": "dft", "energy_above_hull_meV_per_atom": 46, "magnetic_order": "none"}, "notes_on_the_results": {"notes": ["The plasma frequency is 6.14 eV along a, 6.03 along c and 5.20 along b, with a root mean square of 5.81. On their own k-mesh, these sums have 0.90 states per eV and atom at the Fermi level.", "The resistivity times λ is 6.63 × 10⁻¹⁶ Ω m² along c, 6.83 along a and 8.76 along b, with a harmonic mean of 7.29."]}, "run_times": {"this_property": ["r²SCAN single point with band energies, 5 runs (6 atoms, 576 k-points): from 14 s (bands at 156 k-points) to 38 s (bands at 320 k-points) on 4 vCPUs, summing to 2.0 min.", "r²SCAN single point with band energies, 3 runs (6 atoms, 576 k-points): from 10 s (bands at 1,017 k-points) to 14 s (bands at 1,310 k-points) on 16 vCPUs (AMD EPYC), summing to 38 s.", "BoltzTraP2, band interpolation and Boltzmann transport, 4 runs (6 atoms, 9 bands): from 7 s (156 irreducible k-points) to 49 s (2,621 irreducible k-points) on 4 vCPUs (Intel Xeon), summing to 76 s.", "Together these used 23 vCPU-minutes."]}}